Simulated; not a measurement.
{"formula": "MgZnO2", "space_group": "R-3m", "property": "orbital make-up of the electronic states", "method": {"name": "r²SCAN, with Löwdin's projections of the states", "program": "our DFT code", "known_error": "In our tests on 61 crystals, our DFT code and VASP agreed within 0.05 eV on a centre and 1 point on a share nine times in ten, but another choice of orbitals often changes a share by 10 to 60% of itself, and typically moves a centre by 0.1 eV, or by 0.3 for an early metal's d and 0.7 for a metal's p."}, "notes": ["Our DFT code projects the states on free atoms' orbitals, made orthogonal by Löwdin's method, and our own script averages over energy, so counts and shares are approximate.", "A shell's centre is the mean energy of the middle 80% of its filled states, over all its element's atoms, and its marks are the means around their 10% and 90% points. Its count includes its share of the bonds, so a formally empty shell has one too.", "What a shell has below the lowest energy that is counted, as in the 2s bands of N, O and F, is left out, so its count can be short.", "In our tests against measurement (in arXiv:1505.05245 and arXiv:2007.11150), r²SCAN put the d states of Zn and Cd 1.6 to 3.2 eV too high.", "Energies are from the valence-band top, and states are counted down to −12 eV, or −17 for Zn 3d. A shell may have gaps between its marks, so its centre is a mean and needn't be a level. Weight in a distant band can pull a mark far out, and the centre too.", "The shares of the highest filled and the lowest empty state are means over any states that are degenerate with them. Those within 0.3 eV can differ, since a flatter band nearby can outweigh that state.", "The remaining notes are on the crystal's structure and ground state.", "The gap in r²SCAN is typically 20 to 30% too narrow, by our tests."], "caution": "Some of these results are doubtful; see the notes after them.", "values": {"filled_shells": {"Zn 3d": {"electrons_per_atom": 9.9, "centre_eV": -4.38, "lower_mark_eV": -5.3, "upper_mark_eV": -2.2}, "O 2p": {"electrons_per_atom": 5.5, "centre_eV": -2.45, "lower_mark_eV": -5.2, "upper_mark_eV": -0.4}}, "shares_within_0.3_eV_of_the_valence_band_top_percent": {"O 2p": 83, "Zn 3d": 15, "the rest": 2}, "shares_within_0.3_eV_of_the_conduction_band_bottom_percent": {"O 2p": 7, "the rest": 93}, "shares_of_the_highest_filled_state_percent": {"O 2p": 85, "Zn 3d": 14, "the rest": 1}, "shares_of_the_lowest_empty_state_percent": {"O 2p": 4, "the rest": 96}}, "structure": {"cell": {"a": 3.001, "c": 14.626}, "sites": [["Mg", "3a", 0, 0, 0], ["Zn", "3b", 0, 0, 0.5], ["O", "6c", 0, 0, 0.2523]], "relaxed_in": "r²SCAN", "starting_structure": "a calculated one from the Alexandria database"}, "ground_state": {"method": "r²SCAN", "program": "our DFT code", "energy_above_hull_meV_per_atom": 50, "magnetic_order": "none"}, "notes_on_the_results": {"notes": ["The rest of the states lies in shells that aren't named, such as most elements' outer s, or in no orbital, as between the atoms. At the conduction-band bottom it is so large that the named shells are a poor description. Most metals' empty p shells aren't projected on, so their neighbours' counts and shares take in part of that weight."]}, "run_times": {"this_property": ["Our DFT code, r²SCAN single point with density of states (4 atoms, 10×10×10 k-mesh, 22×22×22 k-mesh for the density of states): 11 s on 4 vCPUs (AMD EPYC)."]}}